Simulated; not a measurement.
{"formula": "Pb4LaSb3O13", "space_group": "R3m", "property": "electric field gradients and quadrupole couplings", "method": {"name": "r²SCAN", "program": "dft", "known_error": "In our tests on 74 crystals, 83 quadrupole couplings of various elements lay typically 10% from the measured ones, and within 25% four times in five, though small ones can be far off."}, "notes": ["The gradients are for atoms at rest. Vzz is the tensor's principal value of largest size. A coupling is the size of eQVzz/h, for the isotope's tabulated quadrupole moment Q (Stone, IAEA, INDC(NDS)-0833, 2021). A site's number counts its element's sites in the structure's order.", "Spin–orbit coupling is left out, which can move the gradients at and beside Pb and Sb. In our tests it moved some heavy elements' by next to nothing, and Bi's in Bi₂Se₃ by over half.", "We haven't compared a gradient at Pb1 and Pb2 with measurement, so the known error doesn't cover it.", "The remaining notes are on the crystal's structure and ground state.", "The gap in r²SCAN is typically 20 to 30% too narrow, by our tests.", "With spin–orbit coupling a gap in r²SCAN is usually too narrow, so it needn't be nearer the real one than the gap without."], "values": {"sites": {"Pb1": {"Vzz_1e21_V_per_m2": -28.9, "asymmetry": 0.0}, "Pb2": {"Vzz_1e21_V_per_m2": 18.2, "asymmetry": 0.73}, "La": {"Vzz_1e21_V_per_m2": 15.5, "asymmetry": 0.0, "isotope": "139La", "quadrupole_coupling_size_MHz": 77.1, "highest_NQR_line_MHz": 16.5}, "Sb": {"Vzz_1e21_V_per_m2": -11.6, "asymmetry": 0.14, "Vzz_axis": "along c (towards a neighbouring O)", "isotope": "121Sb", "quadrupole_coupling_size_MHz": 152, "highest_NQR_line_MHz": 45.5}, "O1": {"Vzz_1e21_V_per_m2": 0.73, "asymmetry": 0.0, "isotope": "17O", "quadrupole_coupling_size_MHz": 0.45, "highest_NQR_line_MHz": 0.135}, "O2": {"Vzz_1e21_V_per_m2": 10.5, "asymmetry": 0.6, "isotope": "17O", "quadrupole_coupling_size_MHz": 6.52, "highest_NQR_line_MHz": 1.84}, "O3": {"Vzz_1e21_V_per_m2": 8.26, "asymmetry": 0.28, "isotope": "17O", "quadrupole_coupling_size_MHz": 5.11, "highest_NQR_line_MHz": 1.51}, "O4": {"Vzz_1e21_V_per_m2": 8.74, "asymmetry": 0.27, "isotope": "17O", "quadrupole_coupling_size_MHz": 5.41, "highest_NQR_line_MHz": 1.6}, "O5": {"Vzz_1e21_V_per_m2": 11.1, "asymmetry": 0.55, "isotope": "17O", "quadrupole_coupling_size_MHz": 6.84, "highest_NQR_line_MHz": 1.95}}}, "structure": {"cell": {"a": 7.625, "c": 18.889}, "sites": [["Pb", "3a", 0, 0, 0], ["Pb", "9b", 0.1633, 0.8367, 0.8287], ["La", "3a", 0, 0, 0.4972], ["Sb", "9b", 0.1674, 0.8326, 0.3325], ["O", "3a", 0, 0, 0.8797], ["O", "9b", 0.1312, 0.8688, 0.6751], ["O", "9b", 0.1619, 0.8381, 0.4372], ["O", "9b", 0.1801, 0.8199, 0.2302], ["O", "9b", 0.2036, 0.7964, 0.9948]], "relaxed_in": "r²SCAN", "starting_structure": "a guess, made by putting other elements into another crystal's structure, and relaxing or resizing it with learned potentials"}, "ground_state": {"method": "r²SCAN", "program": "dft", "energy_above_hull_meV_per_atom": 3, "magnetic_order": "none"}, "notes_on_the_results": {"notes": ["Among the atoms of Sb, Vzz lies along 3 different directions.", "By Löwdin's projections, Sb's p orbital along the axis of Vzz holds 0.60 electrons, and the two across it 0.58 each on average. These counts move charge from anions to cations, so they compare only between sites with like neighbours, and to about 0.03 electron. In our tests an imbalance of under 0.2 electron followed the gradient poorly."]}, "run_times": {"this_property": ["r²SCAN single point with electric field gradients (21 atoms, 5×5×5 k-mesh): 22 s on 4 vCPUs (AMD EPYC).", "r²SCAN single point (21 atoms, 5×5×5 k-mesh): 44 s on 4 vCPUs (Intel Xeon).", "Together these used 4.4 vCPU-minutes."]}}